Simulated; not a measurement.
{"formula": "Y8Bi3SbTe4", "space_group": "R-3m", "property": "electric field gradients and quadrupole couplings", "method": {"name": "r²SCAN+rVV10", "program": "dft", "known_error": "In our tests on 74 crystals, 83 quadrupole couplings of various elements lay typically 10% from the measured ones, and within 25% four times in five, though small ones can be far off."}, "notes": ["The gradients are for atoms at rest. Vzz is the tensor's principal value of largest size. A coupling is the size of eQVzz/h, for the isotope's tabulated quadrupole moment Q (Stone, IAEA, INDC(NDS)-0833, 2021, and for Bi arXiv:2503.19488). A site's number counts its element's sites in the structure's order. The gradients are calculated with harder PAW data than usual, which can change the gradients at elements other than Bi by about a tenth.", "Spin–orbit coupling is left out, which can move the gradients at and beside Bi, Sb and Te. In our tests it moved some heavy elements' by next to nothing, and Bi's in Bi₂Se₃ by over half."], "caution": "Some of these results are doubtful; see the notes after them.", "values": {"sites": {"Y1": {"Vzz_1e21_V_per_m2": 0.16, "asymmetry": 0.0}, "Y2": {"Vzz_1e21_V_per_m2": -0.28, "asymmetry": 0.89}, "Bi": {"Vzz_1e21_V_per_m2": 3.31, "asymmetry": 0.06, "Vzz_axis": "at 50° to its shortest bond (to Y)", "isotope": "209Bi", "quadrupole_coupling_size_MHz": 33.8, "highest_NQR_line_MHz": 5.63}, "Sb": {"Vzz_1e21_V_per_m2": 1.63, "asymmetry": 0.0, "isotope": "121Sb", "quadrupole_coupling_size_MHz": 21.4, "highest_NQR_line_MHz": 6.43}, "Te1": {"Vzz_1e21_V_per_m2": -2.65, "asymmetry": 0.0}, "Te2": {"Vzz_1e21_V_per_m2": -2.33, "asymmetry": 0.27}}}, "structure": {"cell": {"a": 8.786, "c": 21.431}, "sites": [["Y", "6c", 0, 0, 0.249], ["Y", "18h", 0.1647, 0.8353, 0.5813], ["Bi", "9d", 0.5, 0, 0.5], ["Sb", "3b", 0, 0, 0.5], ["Te", "3a", 0, 0, 0], ["Te", "9e", 0.5, 0, 0]], "relaxed_in": "r²SCAN+rVV10", "starting_structure": "a calculated one from the Alexandria database"}, "ground_state": {"method": "r²SCAN+rVV10", "program": "dft", "energy_above_hull_meV_per_atom": 6, "magnetic_order": "none"}, "notes_on_the_results": {"notes": ["Among the atoms of Bi, Vzz lies along 3 different directions.", "By Löwdin's projections, Bi's p orbital along the axis of Vzz holds 1.33 electrons, and the two across it 1.32 each on average. These counts move charge from anions to cations, so they compare only between sites with like neighbours, and to about 0.03 electron. In our tests an imbalance of under 0.2 electron followed the gradient poorly.", "At Y1, Y2, Sb, Te1 and Te2, a coarser mesh of k-points may change the gradient by up to a quarter, or by 0.04 × 10²¹ V/m² where it is small.", "Where the asymmetry is near 1, Vzz's sign and axis say little."]}, "run_times": {"this_property": ["r²SCAN+rVV10 single point with electric field gradients, 2 runs (16 atoms, 800 eV cutoff): 40 s (6×6×6 k-mesh) and 61 s (432 k-points) on 16 vCPUs (AMD EPYC).", "r²SCAN+rVV10 single point (16 atoms, 8×8×8 k-mesh): 54 s on 16 vCPUs (AMD EPYC).", "Together these used 41 vCPU-minutes."]}}